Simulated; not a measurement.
{"formula": "Cs2TmNpSe4", "space_group": "P2/m", "property": "refractive index and optical absorption", "method": {"name": "r²SCAN+rVV10 by independent particles, moved to HSE06's gap, without excitons, local fields, phonons or spin–orbit coupling", "program": "our DFT code", "known_error": "We have no test on magnets or with 4f electrons held in the core, and in our tests on 54 other crystals with direct gaps over 1.2 eV, it missed the refractive index measured below the gap by 3% on average."}, "notes": ["Spin–orbit coupling, which is left out, splits a partly filled f shell, and may change the gap and this spectrum markedly.", "The onsets share the error of HSE06's gap. We have no test on such magnets, and in our tests on four magnetic dioxides of actinides HSE06 missed the measured gap by 0.3 eV on average.", "The remaining notes are on the crystal's structure and ground state.", "Tm is calculated as trivalent, with its 4f electrons held in the core, so their moment and levels are left out. Its PAW file is pslibrary's, regenerated with an added f projector that was set by agreement with VASP.", "Tm's empty 4f level may really lie below the conduction band, and narrow the gap.", "A partly filled 5f shell has several states in r²SCAN, and a calculation can end in one that is up to 0.1 eV per atom above the lowest, with another gap and another ranking of the magnetic orders.", "The ground state's moments on neptunium are the spins alone, without the orbital moments that spin–orbit coupling brings. The real moments on neptunium, and their order, may be quite different, or they may vanish.", "r²SCAN puts the filled 5f levels of neptunium too high and the empty ones too low, so the real gap may be much wider than r²SCAN's.", "r²SCAN+rVV10 can choose the wrong magnetic order, or give one to a crystal that really has none."], "caution": "Some of these results are doubtful; see the notes after them.", "structure": {"cell": {"a": 7.36, "b": 4.24, "c": 8.673, "beta": 106.42}, "sites": [["Cs", "1a", 0, 0, 0], ["Cs", "1e", 0.5, 0.5, 0], ["Tm", "1f", 0, 0.5, 0.5], ["Np", "1g", 0.5, 0, 0.5], ["Se", "2m", 0.2193, 0, 0.6857], ["Se", "2n", 0.2606, 0.5, 0.3111]], "relaxed_in": "r²SCAN+rVV10", "starting_structure": "a calculated one from the Alexandria database"}, "values": {"refractive_index_at_long_wavelengths": 2.33, "electronic_permittivity": 5.43, "refractive_index_at_589_nm": 2.52, "refractive_index_at_589_nm_by_polarisation": {"perpendicular to the ab plane": 2.37, "along b": 2.64, "along a": 2.6}, "birefringence_at_long_wavelengths": 0.243, "birefringence_at_589_nm": 0.275, "abbe_number": null, "onset_of_direct_absorption_at_1_per_μm_eV": 1.53, "onset_above_band_gap_eV": 0.03, "onset_of_direct_absorption_at_10_per_μm_eV": 2.5, "direct_absorption_at_589_nm_per_μm": 6.5, "efficiency_of_an_ideal_solar_cell_0.5_μm_thick_by_direct_absorption_percent": 29.7}, "ground_state": {"method": "r²SCAN+rVV10", "program": "our DFT code", "energy_above_hull_meV_per_atom": 9, "magnetic_order_without_4f_moments": "ferromagnetic", "kind_of_order_is_decided_in_this_method": false}, "notes_on_the_results": {"notes": ["Every transition is moved up by 0.93 eV, which makes the least direct gap 1.50 eV, as in HSE06. That is also its band gap.", "The transition across r²SCAN+rVV10's least direct gap, at Γ, is weak: its Kane energy 2|p|²/m is 0.53 eV, as a mean over polarisations. The first transition at that point whose mean Kane energy is 1 eV or more lies 1.51 eV higher.", "Some polarisation reaches 1 per μm at 1.50 eV, and at 2.13 eV all of them do, a spread of 0.62 eV. The first polarisation lies along b and the last at 12° from c, 90° apart.", "Up to 9 eV, the mean ε₂, smoothed by 0.1 eV, has peaks of 1.7 at 2.5 eV, 5.7 at 5.1 eV and 7.8 at 7.8 eV.", "Light of 589 nm lies above the direct gap, so the index there is the real part of a complex one, which we haven't tested and which can change fast with the wavelength. The mean index doesn't rise from 656 nm to 486, where it is 2.56 and 2.34, so it has no Abbe number.", "Sunlight (AM1.5G) offers 28.9 mA/cm² above the band gap of 1.50 eV, of which a film 500 nm thick on a mirror, with no reflection at its front, absorbs 26.8. With only the radiative loss of a perfect absorber with that gap, a film's efficiency would be 29.7%. That is as uncertain as the absorption near the edge.", "The shift exceeds the gap that it corrects, so the strength of the absorption near the edge is uncertain. Where that absorption is strong, the index is uncertain too, even at long wavelengths. In a magnet one shift for all transitions is crude, and those within an ion's own shell, which colour many such crystals, are missing. With Np, spin–orbit coupling could lower the edge by anything from almost nothing to about 1.2 eV, and no value from this spectrum is corrected for that. If p, d or f levels of Np form a band edge, spin–orbit coupling mixes them, which can brighten a weak or forbidden transition, though not one that parity forbids, and can shrink the spread between polarisations. The 4f electrons of Tm are held in the core, so every transition from or to them is missing, and the real crystal can absorb light below these onsets. r²SCAN+rVV10 misplaces the f levels of Np, so the transitions from or to them are unreliable.", "The remaining notes are on the crystal's structure and ground state.", "The magnetic order is undecided, since the lowest states are too close to rank with confidence.", "The gap depends on the order: in r²SCAN+rVV10 and on the same k-points, another state, with opposed spins and no net moment, has a gap that is 0.13 eV wider."]}, "run_times": {"this_property": ["Our DFT code, HSE06 single point with band energies, 2 runs (8 atoms, 45 k-points, bands at 8 k-points, spin-polarised): 4.0 to 6.0 min each on 16 vCPUs.", "Our DFT code, PBEsol+U single point, with its SCF unconverged (8 atoms, 12 k-points, spin-polarised): 18 s on 4 vCPUs (AMD EPYC).", "Our DFT code, PBEsol+U single point, 2 runs (8 atoms, 12 k-points, spin-polarised): 5 to 36 s each on 4 vCPUs (AMD EPYC).", "Our DFT code, PBEsol+U search for the lowest filling of the orbitals (8 atoms, 12 k-points, spin-polarised, light settings): 27 s on 4 vCPUs (AMD EPYC).", "Our DFT code, r²SCAN+rVV10 single point with independent-particle optics, 2 runs (8 atoms, 144 k-points, spin-polarised): 2.6 min (1 k-point for the optics, 31 empty bands) and 7.4 min (63 empty bands, k·p interpolation between the k-points) on 16 vCPUs (Intel Xeon).", "Together these used 5.5 vCPU-hours."]}}